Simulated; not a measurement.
{"formula": "CuMgP2O7", "space_group": "P-1", "property": "band gap and magnetic moments under pressure", "method": {"name": "r²SCAN, from cells of slightly less and more volume with the shape and atoms relaxed, at 0 K", "program": "dft", "known_error": "In our tests of r²SCAN on nine mostly stiff crystals without moments, the gap's dE/d ln V was on average 1.0 eV from the measured one and its dE/dP 7 meV per GPa, though a soft crystal's error per GPa can be many times that, and those tests say nothing of a magnet's slopes."}, "notes": ["The remaining notes are on the crystal's structure and ground state.", "r²SCAN can choose the wrong magnetic order, or give one to a crystal that really has none."], "caution": "Some of these results are doubtful; see the notes after them.", "values": {"gap_slope_with_pressure_meV_per_GPa": -0.9, "gap_slope_with_log_volume_eV": 0.1, "least_direct_gap_slope_with_log_volume_eV": -0.05, "log_moment_slope_with_log_volume": 0.04, "hydrostatic_bulk_modulus_GPa": 116}, "structure": {"cell": {"a": 5.335, "b": 6.338, "c": 7.427, "alpha": 81.4, "beta": 88.22, "gamma": 71.82}, "sites": [["Cu", "2i", 0.2262, 0.3403, 0.3194], ["Mg", "2i", 0.1686, 0.8422, 0.8544], ["P", "2i", 0.2703, 0.3026, 0.8781], ["P", "2i", 0.3228, 0.8099, 0.4107], ["O", "2i", 0.1009, 0.1513, 0.9283], ["O", "2i", 0.1024, 0.5485, 0.8217], ["O", "2i", 0.1484, 0.0458, 0.3309], ["O", "2i", 0.2023, 0.6298, 0.3903], ["O", "2i", 0.4046, 0.2282, 0.6928], ["O", "2i", 0.4074, 0.8045, 0.608], ["O", "2i", 0.4751, 0.2805, 0.0197]], "relaxed_in": "r²SCAN", "starting_structure": "a calculated one from the Materials Project"}, "ground_state": {"method": "r²SCAN", "program": "dft", "energy_above_hull_meV_per_atom": 0, "band_gap_eV": 1.73, "magnetic_order": "antiferromagnetic"}, "notes_on_the_results": {"notes": ["With 2% less and more volume (steps of 0.02 in ln V), and the shape and atoms relaxed, in the same magnetic order, the pressure changes by +2.49 and −2.16 GPa, which is a bulk modulus of 116 GPa. Each 1% of volume changes a by 0.35%, b by 0.23% and c by 0.44%, and the angles too.", "The r²SCAN gap changes by −2 meV when squeezed and by +3 meV when stretched, so dE/d ln V is 0.10 eV and dE/dP is −0.9 meV per GPa.", "The least direct gap changes by +1 meV when squeezed and by −1 meV when stretched, so its dE/d ln V is −0.05 eV and its dE/dP is 0.4 meV per GPa.", "The integral of the spin density's size, which is 0.10 μB per atom, changes by −0.07% when squeezed and by +0.07% when stretched, so d ln m/d ln V is 0.04.", "A slope of under 1 eV in the volume is within the method's error, so even its sign is unsure.", "The remaining notes are on the crystal's structure and ground state.", "Learned potentials relaxed some other structures of this formula and put them higher, and DFT didn't calculate them, so one may still be lower.", "Without a U, the gap in r²SCAN of a compound with moments on an open d shell can be several times too narrow."]}, "run_times": {"this_property": ["r²SCAN relaxation in a fixed cell, 9 runs (44 atoms, 96 k-points, spin-polarised): from 84 s (4 steps) to 2.9 min (7 steps) on 16 vCPUs (AMD EPYC), summing to 20 min.", "r²SCAN single point with band energies, 3 runs (44 atoms, 96 k-points, bands at 53 k-points, spin-polarised): 57 to 64 s each on 16 vCPUs (AMD EPYC), summing to 3.0 min.", "Together these used 6.1 vCPU-hours."]}}